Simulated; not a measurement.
{"formula": "Y8As4S3", "space_group": "C2/m", "property": "orbital make-up of the electronic states", "method": {"name": "r²SCAN, with Löwdin's projections of the states", "program": "our DFT code", "known_error": "In our tests on 61 crystals, our DFT code and VASP agreed within 0.05 eV on a centre and 1 point on a share nine times in ten, but another choice of orbitals often changes a share by 10 to 60% of itself, and typically moves a centre by 0.1 eV, or by 0.3 for an early metal's d and 0.7 for a metal's p."}, "notes": ["Our DFT code projects the states on free atoms' orbitals, made orthogonal by Löwdin's method, and our own script averages over energy, so counts and shares are approximate.", "A shell's centre is the mean energy of the middle 80% of its filled states, over all its element's atoms, and its marks are the means around their 10% and 90% points. Its count includes its share of the bonds, so a formally empty shell has one too.", "Energies are from the Fermi level, and states are counted down to −17 eV. A shell may have gaps between its marks, so its centre is a mean and needn't be a level. Weight in a distant band can pull a mark far out, and the centre too.", "Densities of states are of both spins, and are converged to about 5%, except beside narrow peaks and in dips. Those at the Fermi level are averaged over about 0.1 eV, so beside a steep edge they take in its tail.", "The rest of the states lies in shells that aren't named, such as most elements' outer s, or in no orbital, as between the atoms. Most metals' empty p shells aren't projected on, so their neighbours' counts and shares take in part of that weight.", "The d shell of Y is wide enough to take in part of the neighbours' states, so its weight in the filled states and at the Fermi level can be too high."], "values": {"filled_shells": {"Y 4d": {"electrons_per_atom": 2.0, "centre_eV": null, "lower_mark_eV": null, "upper_mark_eV": -0.4}, "As 4s": {"electrons_per_atom": 1.5, "centre_eV": -11.32, "lower_mark_eV": -11.7, "upper_mark_eV": -10.7}, "As 4p": {"electrons_per_atom": 3.9, "centre_eV": -3.22, "lower_mark_eV": -4.5, "upper_mark_eV": -2.3}, "S 3p": {"electrons_per_atom": 4.7, "centre_eV": -5.13, "lower_mark_eV": -5.9, "upper_mark_eV": -3.9}}, "states_at_the_fermi_level_per_eV_per_atom": 0.45, "mean_states_per_eV_per_atom_in_ranges_from_the_fermi_level": {"−1.5 to 0 eV": 0.27, "−0.3 to 0 eV": 0.34, "0 to 0.3 eV": 0.4, "0 to 1.5 eV": 0.5}, "shares_at_the_fermi_level_percent": {"Y 4d": 85, "As 4p": 5, "S 3p": 3, "the rest": 7}, "states_at_the_fermi_level_per_eV_per_atom_of_its_element": {"Y 4d": 0.71, "As 4s": 0.003, "As 4p": 0.086, "S 3p": 0.07}}, "structure": {"cell": {"a": 11.317, "b": 11.335, "c": 7.994, "beta": 134.73}, "sites": [["Y", "4g", 0, 0.2495, 0], ["Y", "4h", 0, 0.2501, 0.5], ["Y", "4i", 0.2462, 0, 0.4946], ["Y", "4i", 0.25, 0, 0.9981], ["As", "2a", 0, 0, 0], ["As", "2d", 0, 0.5, 0.5], ["As", "4e", 0.25, 0.25, 0], ["S", "2c", 0, 0, 0.5], ["S", "4f", 0.25, 0.25, 0.5]], "relaxed_in": "r²SCAN", "starting_structure": "a calculated one from the Alexandria database"}, "ground_state": {"method": "r²SCAN", "program": "our DFT code", "energy_above_hull_meV_per_atom": 27, "magnetic_order": "none"}, "notes_on_the_results": {"notes": ["Part of Y 4d lies far down, among the s bands, which pull its lower mark down to −9.4 eV, and can pull its centre too, which comes out at −3.27 eV, so neither is given as a value.", "Within 1.5 eV of the Fermi level the density of states, per eV and atom and averaged over about 0.1 eV, is highest (0.69) at the upper end of that range. Within 1.5 eV of the Fermi level it is lowest (0.004) at −1.45 eV."]}, "run_times": {"this_property": ["Our DFT code, r²SCAN single point with density of states (15 atoms, 6×6×6 k-mesh, 1,200-point k-mesh for the density of states): 80 s on 16 vCPUs (AMD EPYC)."]}}